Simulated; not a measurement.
{"formula": "Sr2LaAu", "space_group": "P4mm", "property": "plasma frequency and Fermi velocity", "method": {"name": "r²SCAN", "program": "The DFT code and BoltzTraP2 26.3.1", "known_error": "In our tests on 28 metals, its plasma frequencies missed the measured ones by 13% in the median and were mostly too high, most of all in the magnets Fe and FeSn, at 1.7 and 2.6 times the measured."}, "notes": ["BoltzTraP2 interpolated the bands from 1143 irreducible k-points. The sums over the Fermi surface are at 300 K, without spin–orbit coupling. The plasma frequency is Drude's, unscreened. All electrons are taken to have one mean free path λ, which isn't calculated. Correlations that make electrons heavier are left out.", "These are the figures of the magnetic order that is given, and can change much with that order."], "caution": "The crystal's structure or ground state is in some doubt; see the notes after the results.", "structure": {"cell": {"a": 3.885, "c": 10.395}, "sites": [["Sr", "1a", 0, 0, 0], ["Sr", "1b", 0.5, 0.5, 0.3395], ["La", "1a", 0, 0, 0.658], ["Au", "1b", 0.5, 0.5, 0.8047]], "relaxed_in": "r²SCAN", "starting_structure": "a calculated one from the Alexandria database"}, "values": {"plasma_frequency_eV": 2.02, "rms_fermi_velocity_1e5_m_per_s": 2.91, "resistivity_times_mean_free_path_1e-16_ohm_m2": 39.8, "lowest_plasma_frequency_eV": 0.78, "highest_plasma_frequency_eV": 2.42, "resistivity_times_mean_free_path_along_best_axis_1e-16_ohm_m2": 28.4, "resistivity_times_mean_free_path_along_worst_axis_1e-16_ohm_m2": 200}, "ground_state": {"method": "r²SCAN", "program": "dft", "energy_above_hull_meV_per_atom": 71, "magnetic_order": "antiferromagnetic"}, "notes_on_the_results": {"notes": ["The plasma frequency is 2.42 eV in the ab plane and 0.78 along c, with a root mean square of 2.02. On their own k-mesh, these sums have 0.73 states per eV and atom at the Fermi level.", "The resistivity times λ is 28.4 × 10⁻¹⁶ Ω m² in the ab plane and 200 along c, with a harmonic mean of 39.8.", "The remaining notes are on the crystal's structure and ground state.", "Only some starts reach its moments, and DFT often gives such a metal moments that the real one lacks, so this one's may not be real."]}, "run_times": {"this_property": ["r²SCAN single point with band energies, 10 runs (8 atoms, 800 k-points, spin-polarised): from 88 s (bands at 44 k-points) to 4.2 min (bands at 320 k-points) on 16 vCPUs (Intel Xeon), summing to 25 min.", "BoltzTraP2, band interpolation and Boltzmann transport, 5 runs (8 atoms, 14 bands): from 4 s (44 irreducible k-points) to 16 s (1,143 irreducible k-points) on 4 vCPUs (AMD EPYC), summing to 36 s.", "Together these used 6.8 vCPU-hours."]}}